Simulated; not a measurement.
{"formula": "CsMgAsCl6", "space_group": "P312", "property": "effective masses", "method": {"name": "r²SCAN+rVV10 without spin–orbit coupling or phonons, as the bare bands' conductivity masses, averaged over each edge's carriers at 300 K", "program": "The DFT code and BoltzTraP2 26.3.1", "known_error": "We have no test on bands as narrow as its holes', whose masses depend strongly on the functional, and whose real carriers often hop as small polarons, while in our tests the electrons' masses of 12 semiconductors were 8% off HSE06's."}, "notes": ["A carrier's mass is the harmonic mean over directions.", "The distance to the next band is the least at one k-point, among the states within 0.1 eV of the edge.", "Coordinates of k are in the reciprocal axes of the conventional cell.", "The remaining notes are on the crystal's structure and ground state.", "The gap of a halide in r²SCAN+rVV10 is typically 25 to 35% too narrow, by our tests."], "values": {"electron_mass_mₑ": 2.5, "electron_masses_by_direction_mₑ": {"in the ab plane": 2.4, "along c": 2.5}, "electron_density_of_states_mass_mₑ": 3.4, "effective_density_of_conduction_states_at_300_K_per_cm3": 1.6e+20, "conduction_bottom_at": "near k = (0.33, 0.33, 0.3)", "distance_to_the_next_conduction_band_eV": 0.16, "hole_mass_mₑ": 19, "hole_masses_by_direction_mₑ": {"in the ab plane": 18, "along c": 22}, "hole_density_of_states_mass_mₑ": 23, "effective_density_of_valence_states_at_300_K_per_cm3": 2.8e+21, "valence_top_at": "near k = (0.33, −0.17, 0.4)", "distance_to_the_next_valence_band_eV": 0.89}, "structure": {"cell": {"a": 6.45, "c": 7.801}, "sites": [["Cs", "1a", 0, 0, 0], ["Mg", "1d", "1/3", "2/3", 0.5], ["As", "1f", "2/3", "1/3", 0.5], ["Cl", "6l", 0.3668, -0.0007, 0.6834]], "relaxed_in": "r²SCAN+rVV10", "starting_structure": "a calculated one from the Alexandria database"}, "ground_state": {"method": "r²SCAN+rVV10", "program": "dft", "energy_above_hull_meV_per_atom": 75, "magnetic_order": "none"}, "run_times": {"this_property": ["r²SCAN+rVV10 single point with band energies, 3 runs (9 atoms, 48 k-points): from 8 s (bands at 2 k-points) to 18 s (bands at 42 k-points) on 4 vCPUs (Intel Xeon), summing to 42 s.", "r²SCAN+rVV10 single point with band energies, 3 runs (9 atoms, 48 k-points): from 9 s (bands at 192 k-points) to 21 s (bands at 320 k-points) on 16 vCPUs, summing to 41 s.", "BoltzTraP2, band interpolation and Boltzmann transport (9 atoms, 4 bands, 227 irreducible k-points): 3 s on 4 vCPUs (AMD EPYC).", "Together these used 14 vCPU-minutes."]}}